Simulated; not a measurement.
{"formula": "Ba2YTaO6", "space_group": "I4/m", "property": "a calculation that gave no result", "of": {"calculation": "band gap's change with temperature"}, "method": {"name": "the non-adiabatic theory of Allen, Heine and Cardona, with r²SCAN's electrons and harmonic phonons from displaced atoms in a supercell", "program": "VASP 6.6.1, and our DFT code for the ground state and the response to a field"}, "notes": ["The remaining notes are on the crystal's structure and ground state.", "In a wide-gap oxide of Ti, V, Nb, Ta, Mo or W, the gap in r²SCAN is typically 0 to 15% below the measured edge of absorption, by our tests."], "structure": {"cell": {"a": 5.965, "c": 8.48}, "sites": [["Ba", "4d", 0, 0.5, 0.25], ["Y", "2a", 0, 0, 0], ["Ta", "2b", 0, 0, 0.5], ["O", "4e", 0, 0, 0.2645], ["O", "8h", 0.2394, 0.29, 0]], "relaxed_in": "r²SCAN", "starting_structure": "a calculated one from the Materials Project"}, "ground_state": {"method": "r²SCAN", "program": "our DFT code", "energy_above_hull_meV_per_atom": 0, "magnetic_order": "none"}, "notes_on_the_results": {"notes": ["In r²SCAN it has an imaginary phonon, of 2i meV, at Γ, so there are no harmonic vibrations to average over. So soft a mode depends on the functional and the meshes, and needn't mean that the crystal distorts."]}, "run_times": {"this_calculation": ["Our DFT code, r²SCAN single point, 4 runs (10 atoms): from 5 s (4×4×4 k-mesh) to 14 s (245 k-points) on 4 vCPUs (Intel Xeon), summing to 42 s.", "Our DFT code, r²SCAN single point, 4 runs (10 atoms, 245 k-points): 9 to 24 s each on 16 vCPUs (Intel Xeon), summing to 56 s.", "Our DFT code, r²SCAN DFPT permittivity and Born charges with their ground state (10 atoms, 4×4×4 k-mesh, further k-points of its own for the field's response): 5 s on 16 vCPUs (AMD EPYC).", "The learned potential PET-OMAD, relaxation, and quasi-harmonic phonons in supercells (10-atom unit cell): 38 s on 4 vCPUs (Intel Xeon).", "Our DFT code, r²SCAN single point with band energies, 7 runs (10 atoms, 4×4×4 k-mesh): from 11 s to 16 s (both of those: bands at 45 k-points) on 4 vCPUs (Intel Xeon), summing to 95 s.", "The learned potential PET-MAD, relaxation, and quasi-harmonic phonons in supercells (10-atom unit cell): 65 s on 4 vCPUs (Intel Xeon).", "The learned potential PET-OMat, relaxation, and quasi-harmonic phonons in supercells (10-atom unit cell): 43 s on 4 vCPUs (Intel Xeon)."]}}